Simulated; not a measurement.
{"formula": "DyWO4Br", "space_group": "P-1", "property": "band gap", "method": {"name": "HSE06, without phonons or spin–orbit coupling, but for the values that name the coupling", "program": "our DFT code", "known_error": "In our tests on 25 oxides of early transition metals to which it gave 2 to 4 eV, HSE06 missed the measured gap, mostly an edge of absorption, by 0.4 eV on average, and was usually too wide."}, "notes": ["Real 4f levels can lie within the gap, and absorb light below it.", "Coordinates of k are in the reciprocal axes of the conventional cell.", "The remaining notes are on the crystal's structure and ground state.", "Dy is calculated as trivalent, with its 4f electrons held in the core, so their moment and levels are left out. Its PAW file is pslibrary's, regenerated with an added f projector that was set by agreement with VASP.", "The ground state's values with spin–orbit coupling are our DFT code's without it, plus the changes that VASP finds in r²SCAN, since our DFT code can't add it with our PAW files that hold 4f electrons in the core."], "values": {"band_gap_eV": 3.7, "gap_type": "indirect", "valence_top_at": "zone-boundary point k = (0, 0.5, −0.5)", "conduction_bottom_at": "zone-boundary point k = (0.5, 0, −0.5)", "least_direct_gap_eV": 3.96, "least_direct_gap_at": "zone-boundary point k = (0, 0.5, −0.5)", "band_gap_with_spin_orbit_eV": 3.63, "least_direct_gap_with_spin_orbit_eV": 3.88}, "structure": {"cell": {"a": 6.946, "b": 7.236, "c": 10.87, "alpha": 102.79, "beta": 108.23, "gamma": 94.82}, "sites": [["Dy", "2i", 0.1227, 0.3372, 0.2346], ["Dy", "2i", 0.1653, 0.1045, 0.732], ["W", "2i", 0.2251, 0.8165, 0.1328], ["W", "2i", 0.2679, 0.5865, 0.6253], ["O", "2i", 0.0925, 0.0095, 0.1836], ["O", "2i", 0.1453, 0.6311, 0.198], ["O", "2i", 0.157, 0.7806, 0.7025], ["O", "2i", 0.1539, 0.7364, 0.9571], ["O", "2i", 0.1612, 0.5031, 0.4474], ["O", "2i", 0.2285, 0.3964, 0.697], ["O", "2i", 0.4657, 0.3471, 0.3334], ["O", "2i", 0.5062, 0.1124, 0.796], ["Br", "2i", 0.2367, 0.9911, 0.4787], ["Br", "2i", 0.3136, 0.2796, 0.0181]], "relaxed_in": "r²SCAN", "starting_structure": "a calculated one from the Materials Project"}, "ground_state": {"method": "r²SCAN", "program": "our DFT code", "energy_above_hull_meV_per_atom": 0, "band_gap_eV": 2.94, "band_gap_with_spin_orbit_eV": 2.88, "magnetic_order_without_4f_moments": "none"}, "notes_on_the_results": {"notes": ["The gap with spin–orbit coupling is HSE06's, less the 0.07 eV that the coupling takes from the gap in VASP's r²SCAN on this structure. That is only an estimate. The least direct gap with it is estimated in the same way. The coupling can't be added in our DFT code, since our PAW files with 4f electrons in the core are only scalar-relativistic."]}, "run_times": {"this_property": ["Our DFT code, HSE06 single point with band energies (28 atoms, 24 k-points, bands at 4 k-points): 6.2 min on 32 vCPUs (AMD EPYC)."]}}